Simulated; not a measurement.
{"formula": "C26H34N4O6S2", "space_group": "P-1", "property": "orbital make-up of the electronic states", "method": {"name": "r²SCAN+rVV10, with Löwdin's projections of the states", "program": "our DFT code", "known_error": "In our tests on 61 crystals, our DFT code and VASP agreed within 0.05 eV on a centre and 1 point on a share nine times in ten, but another choice of orbitals often changes a share by 10 to 60% of itself, and typically moves a centre by 0.1 eV, or by 0.3 for an early metal's d and 0.7 for a metal's p."}, "notes": ["Our DFT code projects the states on free atoms' orbitals, made orthogonal by Löwdin's method, and our own script averages over energy, so counts and shares are approximate.", "A shell's centre is the mean energy of the middle 80% of its filled states, over all its element's atoms, and its marks are the means around their 10% and 90% points. Its count includes its share of the bonds, so a formally empty shell has one too.", "Energies are from the valence-band top, and states are counted down to −12 eV. A shell may have gaps between its marks, so its centre is a mean and needn't be a level. Weight in a distant band can pull a mark far out, and the centre too.", "The shares of the highest filled and the lowest empty state are means over any states that are degenerate with them. Those within 0.3 eV can differ, since a flatter band nearby can outweigh that state.", "The rest of the states lies in shells that aren't named, such as most elements' outer s, or in no orbital, as between the atoms.", "The remaining notes are on the crystal's structure and ground state.", "In a crystal of molecules, the gap in r²SCAN+rVV10 was typically 35 to 45% narrower than by G₀W₀ in our tests."], "caution": "Some of these results are doubtful; see the notes after them.", "values": {"filled_shells": {"C 2p": {"electrons_per_atom": 2.7, "centre_eV": -5.49, "lower_mark_eV": -9.4, "upper_mark_eV": -2.1}, "H 1s": {"electrons_per_atom": 0.7, "centre_eV": -5.98, "lower_mark_eV": -10.2, "upper_mark_eV": -2.9}, "O 2p": {"electrons_per_atom": 4.5, "centre_eV": -4.89, "lower_mark_eV": -9.0, "upper_mark_eV": -2.0}, "N 2p": {"electrons_per_atom": 3.9, "centre_eV": -5.44, "lower_mark_eV": -10.2, "upper_mark_eV": -1.3}, "S 3p": {"electrons_per_atom": 3.9, "centre_eV": -3.93, "lower_mark_eV": -7.9, "upper_mark_eV": -1.0}}, "shares_within_0.3_eV_of_the_valence_band_top_percent": {"C 2p": 56, "N 2p": 28, "O 2p": 13, "H 1s": 2, "the rest": 1}, "shares_within_0.3_eV_of_the_conduction_band_bottom_percent": {"C 2p": 72, "S 3p": 6, "N 2p": 5, "H 1s": 4, "O 2p": 3, "the rest": 11}, "shares_of_the_highest_filled_state_percent": {"C 2p": 60, "N 2p": 21, "O 2p": 15, "H 1s": 2, "the rest": 1}, "shares_of_the_lowest_empty_state_percent": {"C 2p": 58, "N 2p": 10, "S 3p": 7, "H 1s": 7, "O 2p": 7, "the rest": 11}}, "structure": {"cell": {"a": 7.159, "b": 10.482, "c": 10.336, "alpha": 108.04, "beta": 103.17, "gamma": 108.34}, "sites": [["C", "2i", 0.0066, 0.0329, 0.3527], ["C", "2i", 0.0127, 0.4314, 0.8186], ["C", "2i", 0.0603, 0.7462, 0.5645], ["C", "2i", 0.052, 0.6959, 0.9006], ["C", "2i", 0.0639, 0.954, 0.998], ["C", "2i", 0.0703, 0.2088, 0.099], ["C", "2i", 0.0868, 0.4658, 0.1985], ["C", "2i", 0.1311, 0.8958, 0.6443], ["C", "2i", 0.1548, 0.3352, 0.5172], ["C", "2i", 0.2205, 0.1164, 0.4341], ["C", "2i", 0.2943, 0.1627, 0.7945], ["C", "2i", 0.2946, 0.2673, 0.5169], ["C", "2i", 0.4252, 0.568, 0.6911], ["H", "2i", 0.0269, 0.7737, 0.2597], ["H", "2i", 0.1192, 0.7076, 0.0122], ["H", "2i", 0.1331, 0.484, 0.3137], ["H", "2i", 0.1428, 0.2221, 0.2105], ["H", "2i", 0.1404, 0.9675, 0.1091], ["H", "2i", 0.1641, 0.6903, 0.5604], ["H", "2i", 0.1851, 0.7356, 0.8662], ["H", "2i", 0.1914, 0.9957, 0.9596], ["H", "2i", 0.1997, 0.2486, 0.0614], ["H", "2i", 0.2334, 0.5024, 0.1773], ["H", "2i", 0.3288, 0.0636, 0.4347], ["H", "2i", 0.3553, 0.374, 0.9045], ["H", "2i", 0.4608, 0.3299, 0.5824], ["H", "2i", 0.4226, 0.6643, 0.0572], ["H", "2i", 0.439, 0.6798, 0.7439], ["H", "2i", 0.4655, 0.5271, 0.774], ["H", "2i", 0.4666, 0.4302, 0.3685], ["O", "2i", 0.1078, 0.7079, 0.2665], ["O", "2i", 0.1909, 0.4749, 0.9073], ["O", "2i", 0.212, 0.4819, 0.5957], ["N", "2i", 0.0899, 0.117, 0.7334], ["N", "2i", 0.4256, 0.3031, 0.8807], ["S", "2i", 0.3891, 0.0247, 0.7514]], "relaxed_in": "r²SCAN+rVV10", "starting_structure": "a measured one from the Crystallography Open Database"}, "ground_state": {"method": "r²SCAN+rVV10", "program": "our DFT code", "energy_above_hull_meV_per_atom": 153, "magnetic_order": "none"}, "notes_on_the_results": {"notes": ["What a shell has below the lowest energy that is counted, as in the 2s bands of N, O and F, is left out, so its count can be short. That limit may run through a band here, so the marks and centres of H 1s and N 2p may depend on it."]}, "run_times": {"this_property": ["Our DFT code, r²SCAN+rVV10 single point with density of states (72 atoms, 36 k-points, 324-point k-mesh for the density of states): 4.0 min on 16 vCPUs (AMD EPYC)."]}}